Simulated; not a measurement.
{"formula": "HfN", "space_group": "Fm-3m", "property": "orbital make-up of the electronic states", "method": {"name": "r²SCAN, with Löwdin's projections of the states", "program": "our DFT code", "known_error": "In our tests on 61 crystals, our DFT code and VASP agreed within 0.05 eV on a centre and 1 point on a share nine times in ten, but another choice of orbitals often changes a share by 10 to 60% of itself, and typically moves a centre by 0.1 eV, or by 0.3 for an early metal's d and 0.7 for a metal's p."}, "notes": ["Our DFT code projects the states on free atoms' orbitals, made orthogonal by Löwdin's method, and our own script averages over energy, so counts and shares are approximate.", "A shell's centre is the mean energy of the middle 80% of its filled states, over all its element's atoms, and its marks are the means around their 10% and 90% points. Its count includes its share of the bonds, so a formally empty shell has one too.", "What a shell has below the lowest energy that is counted, as in the 2s bands of N, O and F, is left out, so its count can be short.", "Energies are from the Fermi level, and states are counted down to −12 eV. A shell may have gaps between its marks, so its centre is a mean and needn't be a level. Weight in a distant band can pull a mark far out, and the centre too.", "Densities of states are of both spins, and are converged to about 5%, except beside narrow peaks and in dips. Those at the Fermi level are averaged over about 0.1 eV, so beside a steep edge they take in its tail.", "The rest of the states lies in shells that aren't named, such as most elements' outer s, or in no orbital, as between the atoms. Most metals' empty p shells aren't projected on, so their neighbours' counts and shares take in part of that weight.", "These states are calculated without spin–orbit coupling, which would split Hf 5d.", "The remaining notes are on the crystal's structure and ground state.", "A real form can lie above another if it is made at high pressure or temperature. DFT can also misrank two forms, as r²SCAN puts rutile above anatase, and hcp Co above bcc."], "caution": "The crystal's structure or ground state is in some doubt; see the notes after the results.", "values": {"filled_shells": {"Hf 5d": {"electrons_per_atom": 2.4, "centre_eV": -4.78, "lower_mark_eV": -7.7, "upper_mark_eV": -0.6}, "N 2p": {"electrons_per_atom": 4.1, "centre_eV": -5.98, "lower_mark_eV": -7.7, "upper_mark_eV": -4.1}}, "states_at_the_fermi_level_per_eV_per_atom": 0.3, "mean_states_per_eV_per_atom_in_ranges_from_the_fermi_level": {"−1.5 to 0 eV": 0.22, "−0.3 to 0 eV": 0.29, "0 to 0.3 eV": 0.31, "0 to 1.5 eV": 0.34}, "shares_at_the_fermi_level_percent": {"Hf 5d": 78, "N 2p": 17, "the rest": 5}, "states_at_the_fermi_level_per_eV_per_atom_of_its_element": {"Hf 5d": 0.46, "N 2p": 0.1}}, "structure": {"cell": {"a": 4.525}, "sites": [["Hf", "4a", 0, 0, 0], ["N", "4b", 0.5, 0.5, 0.5]], "relaxed_in": "r²SCAN", "starting_structure": "a measured one from the Crystallography Open Database"}, "ground_state": {"method": "r²SCAN", "program": "our DFT code", "energy_above_hull_meV_per_atom": 39, "magnetic_order": "none"}, "notes_on_the_results": {"notes": ["Within 1.5 eV of the Fermi level the density of states, per eV and atom and averaged over about 0.1 eV, is highest (0.37) at the upper end of that range. Within 1.5 eV of the Fermi level it is lowest (0.15) at the lower end of that range.", "The remaining notes are on the crystal's structure and ground state.", "The crystal lies 39 meV per atom above another structure of this formula, one from OQMD in space group P6_3/mmc."]}, "run_times": {"this_property": ["Our DFT code, r²SCAN single point with density of states (2 atoms, 14×14×14 k-mesh, 25×25×25 k-mesh for the density of states): 3 s on 4 vCPUs (AMD EPYC)."]}}